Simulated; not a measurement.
{"formula": "Sc2TiMnSi2", "space_group": "P-4m2", "property": "plasma frequency and Fermi velocity", "method": {"name": "r²SCAN", "program": "The DFT code and BoltzTraP2 26.3.1", "known_error": "In our tests on 28 metals, its plasma frequencies missed the measured ones by 13% in the median and were mostly too high, most of all in the magnets Fe and FeSn, at 1.7 and 2.6 times the measured."}, "notes": ["BoltzTraP2 interpolated the bands from 192 irreducible k-points. The sums over the Fermi surface are at 300 K, without spin–orbit coupling. The plasma frequency is Drude's, unscreened. All electrons are taken to have one mean free path λ, which isn't calculated. Correlations that make electrons heavier are left out.", "These are the figures of the magnetic order that is given, and can change much with that order.", "The remaining notes are on the crystal's structure and ground state.", "r²SCAN can give a metal moments that are too large, or that the real one lacks, and can choose the wrong order."], "values": {"plasma_frequency_eV": 2.48, "rms_fermi_velocity_1e5_m_per_s": 2.79, "resistivity_times_mean_free_path_1e-16_ohm_m2": 23.5, "lowest_plasma_frequency_eV": 1.34, "highest_plasma_frequency_eV": 2.89, "resistivity_times_mean_free_path_along_best_axis_1e-16_ohm_m2": 17.5, "resistivity_times_mean_free_path_along_worst_axis_1e-16_ohm_m2": 75.7, "spin_polarisation_of_current_percent": -15}, "structure": {"cell": {"a": 3.848, "c": 7.039}, "sites": [["Sc", "2g", 0, 0.5, 0.3454], ["Ti", "1a", 0, 0, 0], ["Mn", "1b", 0.5, 0.5, 0], ["Si", "2g", 0, 0.5, 0.7498]], "relaxed_in": "r²SCAN", "starting_structure": "a calculated one from the Open Quantum Materials Database"}, "ground_state": {"method": "r²SCAN", "program": "dft", "energy_above_hull_meV_per_atom": 1, "magnetic_order": "ferrimagnetic"}, "notes_on_the_results": {"notes": ["The plasma frequency is 2.89 eV in the ab plane and 1.34 along c, with a root mean square of 2.48.", "The resistivity times λ is 17.5 × 10⁻¹⁶ Ω m² in the ab plane and 75.7 along c, with a harmonic mean of 23.5.", "The mean plasma frequency is 1.62 eV for the majority spin and 1.88 eV for the minority spin, which add in squares. In these sums the two spins have 0.18 and 0.34 states per eV and atom, with root-mean-square velocities of 3.10 and 2.62 × 10⁵ m/s. With one relaxation time, the current's spin polarisation is 15%, in favour of the minority spin."]}, "run_times": {"this_property": ["r²SCAN single point with band energies (6 atoms, 810 k-points, bands at 84 k-points, spin-polarised): 33 s on 4 vCPUs (AMD EPYC).", "r²SCAN single point with band energies, 2 runs (6 atoms, 810 k-points, spin-polarised): 14 s (bands at 192 k-points) and 16 s (bands at 320 k-points) on 16 vCPUs (AMD EPYC).", "BoltzTraP2, band interpolation and Boltzmann transport, 2 runs (6 atoms, 10 bands): 3 s (84 irreducible k-points) and 3 s (192 irreducible k-points) on 4 vCPUs (Intel Xeon).", "Together these used 11 vCPU-minutes."]}}